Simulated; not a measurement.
{"material": "amorphous Ta₅₈Pb₃₆Nb₆ oxide", "family": "optical oxide films and glasses", "design": {"base": "Ta", "second": "Nb", "second_percent": 6, "third": "Pb", "third_percent": 36, "fourth": null, "fourth_percent": 0}, "nominal_atomic_percent": {"Nb": 2.03, "O": 66.22, "Pb": 12.16, "Ta": 19.59}, "method": "One cell of this glass, which learned potentials quenched from the melt and DFT then relaxed. One cell's values scatter about the glass's. Springs kept the hot anions from pairing. So fast a quench leaves more disorder than a real glass has, and the composition may really crystallise or unmix. VASP then calculated the cells in r²SCAN+rVV10 at one k-point, without spin. A cell counts as relaxed if no force is over 0.15 eV/Å. A learned potential proposes how the ions follow a strain or a field, and directions in which it slides are pinned. That can leave one cell's modulus a fifth too high. The moduli are Voigt's averages, an upper bound. Neighbours are counted within 1.32 times the cation's usual distance to its three nearest anions, and their means are over the cations. The mean bond length averages each kind of bond's median. The formation energy is from the elements' crystals and molecules, whose runs had their own cutoff and k-meshes, with no correction. The electrons' responses are plain r²SCAN's. The spectrum is of independent electrons on a finer mesh, with the empty bands raised by HSE06's shift. Tauc's line is fitted where α is 30,000 to 200,000 per cm, and no gap is given where it ends well below the cells' lowest transitions. The index is at 633 nm, from ε∞ in a finite field, with that spectrum's dispersion.", "check_against_measurements": {"summary": "Against measurements on dense films and bulk glasses of oxides and oxynitrides, this method's mean error, and its root-mean-square error in a change, were: density 1% low and 5% (45 cases); Young's modulus 18% low and 21% (29 cases); index 1% high and 3% (34 cases); dielectric constant κ 3% low and 37% (76 cases); Tauc gap 13% low and 23% (31 cases, and 1 with no value). Over amorphous materials of all sorts, they were 1% high and 2% for 50 bond lengths, and 1% high and 13% for 53 coordination numbers. No formation energy or thermal conductivity was compared.", "properties": {"density": {"bar": "met", "least_change_taken_as_resolved": "12%"}, "Young's modulus": {"bar": "missed, with an error in a change of 21% (23% among films), against a bar of 11% and 64% for predicting no change", "least_change_taken_as_resolved": "26%"}, "refractive index": {"bar": "missed, with an error in a change of 4.1% among films, against a bar of 3.5% and 19% for predicting no change", "least_change_taken_as_resolved": "7%"}, "dielectric constant κ": {"bar": "missed, with an error in a change of 37% (45% among films), against a bar of 15% and 90% for predicting no change", "least_change_taken_as_resolved": "57%"}, "Tauc gap": {"bar": "missed, with an error in a change of 23%, against a bar of 9% and 39% for predicting no change", "least_change_taken_as_resolved": "26%"}, "mean bond length": {"bar": "missed, with an error in a change of 2.7% among films, against a bar of 2% and 22% for predicting no change", "least_change_taken_as_resolved": "4%"}, "mean coordination number": {"bar": "missed, with an error in a change of 13% (15% among films), against a bar of 10% and 69% for predicting no change", "least_change_taken_as_resolved": "17%"}}}, "atoms_in_the_cell": {"Nb": 2, "O": 67, "Pb": 12, "Ta": 20}, "density_g_per_cm3": 7.821, "youngs_modulus_gpa": 50.376, "mean_coordination": 5.706, "mean_bond_length_angstrom": 2.175, "formation_energy_ev_per_atom": -2.637, "static_dielectric_constant": 21.403, "refractive_index": 2.161, "tauc_gap_ev": 3.993, "bulk_modulus_gpa": 46.097, "shear_modulus_gpa": 19.113, "electronic_dielectric_constant": 4.449, "hse06_gap_between_levels_at_gamma_ev": 4.02, "failures": [], "structure_from_the_learned_potential": {"cubic_cell_side_angstrom": 11.688, "positions_angstrom": {"Nb": [[2.392, 10.184, 7.755], [2.993, 6.833, 8.844]], "O": [[1.161, 6.054, 4.015], [3.399, 8.802, 8.722], [10.8, 1.971, 6.046], [9.614, 11.508, 10.292], [0.285, 10.192, 3.337], [2.359, 9.476, 6.084], [11.137, 6.352, 10.105], [10.301, 8.192, 8.312], [9.519, 4.806, 0.001], [2.584, 2.565, 10.313], [2.961, 5.048, 0.258], [9.972, 6.641, 3.047], [4.925, 4.214, 9.208], [1.61, 7.474, 10.691], [2.15, 0.254, 1.965], [9.047, 9.269, 3.495], [1.011, 3.441, 5.179], [0.884, 1.219, 4.207], [10.896, 9.4, 10.811], [0.212, 4.004, 10.961], [1.792, 2.764, 7.67], [11.373, 11.67, 0.761], [1.853, 11.134, 11.111], [9.225, 2.846, 9.987], [4.797, 11.471, 1.994], [0.405, 6.086, 1.219], [1.945, 5.166, 9.404], [4.547, 11.567, 11.015], [6.526, 9.844, 4.27], [7.779, 0.465, 2.803], [4.983, 7.505, 5.012], [3.713, 11.385, 8.072], [7.001, 4.553, 3.569], [7.335, 0.439, 5.461], [4.563, 4.841, 4.646], [1.22, 7.543, 8.078], [5.059, 2.859, 11.593], [1.249, 0.084, 6.858], [3.436, 9.208, 0.911], [10.526, 4.557, 4.495], [11.156, 4.063, 8.489], [8.409, 8.835, 6.119], [7.979, 2.924, 1.583], [7.971, 8.929, 9.035], [6.728, 7.158, 7.242], [0.143, 1.313, 9.74], [8.731, 5.829, 8.879], [3.778, 6.168, 7.371], [8.867, 2.524, 4.525], [3.348, 1.814, 5.422], [0.741, 10.049, 8.97], [9.408, 6.518, 6.26], [0.018, 3.62, 2.488], [7.416, 7.1, 4.361], [7.042, 0.721, 9.578], [8.742, 7.812, 11.491], [5.611, 2.127, 3.511], [4.239, 6.689, 10.238], [8.197, 2.316, 7.554], [11.154, 8.151, 5.058], [9.708, 11.421, 5.031], [10.532, 1.374, 2.873], [9.417, 0.117, 7.653], [5.108, 6.584, 2.268], [5.614, 9.76, 6.84], [7.4, 10.208, 11.594], [6.186, 5.493, 11.614]], "Pb": [[0.141, 5.342, 6.416], [5.598, 4.937, 7.188], [5.242, 7.903, 0.353], [8.105, 6.068, 1.142], [4.526, 1.727, 9.422], [10.963, 10.195, 6.524], [4.848, 0.034, 4.303], [5.493, 9.998, 9.071], [3.474, 3.273, 3.555], [6.49, 0.656, 0.556], [1.686, 8.46, 4.116], [10.134, 2.545, 0.714]], "Ta": [[11.514, 5.473, 2.95], [1.625, 1.755, 6.052], [1.312, 5.645, 11.286], [9.41, 7.702, 4.544], [8.73, 1.179, 9.171], [4.718, 4.57, 11.034], [5.748, 6.088, 3.879], [0.082, 11.257, 10.629], [3.411, 11.022, 0.744], [11.027, 2.702, 4.238], [0.102, 8.093, 9.505], [7.378, 2.741, 3.282], [0.387, 0.134, 2.611], [8.587, 7.4, 7.727], [1.074, 2.988, 9.425], [8.768, 9.434, 10.683], [9.967, 4.742, 9.846], [8.144, 10.879, 4.056], [6.376, 8.544, 5.75], [8.914, 1.295, 6.171]]}}, "structure_relaxed_by_dft": {"cubic_cell_side_angstrom": 11.606, "positions_angstrom": {"Nb": [[2.387, 10.097, 7.654], [2.994, 6.777, 8.753]], "O": [[1.249, 6.049, 3.966], [3.383, 8.731, 8.639], [10.82, 1.974, 6.011], [9.504, 11.399, 10.258], [0.293, 10.106, 3.452], [2.369, 9.386, 5.974], [11.067, 6.305, 10.058], [10.213, 8.102, 8.242], [9.483, 4.764, 0.068], [2.568, 2.53, 10.285], [2.94, 5.002, 0.278], [9.869, 6.607, 2.955], [4.889, 4.16, 9.115], [1.632, 7.435, 10.576], [2.147, 0.2, 1.97], [9.003, 9.212, 3.491], [1.076, 3.463, 5.12], [0.93, 1.252, 4.148], [10.814, 9.304, 10.744], [0.202, 3.972, 10.922], [1.806, 2.739, 7.638], [11.274, 11.522, 0.791], [1.836, 11.07, 11.035], [9.094, 2.825, 9.947], [4.793, 11.393, 1.954], [0.449, 6.172, 1.214], [1.932, 5.104, 9.332], [4.513, 11.462, 10.896], [6.49, 9.822, 4.223], [7.783, 0.507, 2.707], [4.87, 7.535, 4.916], [3.663, 11.325, 7.977], [6.908, 4.498, 3.722], [7.307, 0.57, 5.339], [4.445, 4.831, 4.682], [1.215, 7.474, 7.975], [5.036, 2.804, 11.507], [1.215, 0.045, 6.771], [3.426, 9.095, 0.891], [10.503, 4.61, 4.462], [11.059, 4.037, 8.457], [8.34, 8.765, 6.093], [7.876, 3.027, 1.648], [7.881, 8.816, 9.018], [6.618, 7.118, 7.177], [0.099, 1.311, 9.685], [8.622, 5.782, 8.855], [3.768, 6.082, 7.29], [8.898, 2.568, 4.507], [3.337, 1.81, 5.389], [0.731, 9.978, 8.898], [9.275, 6.421, 6.207], [0.051, 3.655, 2.446], [7.315, 7.064, 4.321], [6.937, 0.628, 9.415], [8.668, 7.709, 11.496], [5.528, 2.106, 3.461], [4.225, 6.616, 10.161], [8.156, 2.323, 7.507], [11.09, 7.953, 5.022], [9.657, 11.36, 4.996], [10.491, 1.387, 2.858], [9.403, 0.128, 7.612], [5.0, 6.434, 2.225], [5.571, 9.758, 6.78], [7.305, 10.107, 11.539], [6.168, 5.427, 11.49]], "Pb": [[0.187, 5.439, 6.367], [5.602, 4.831, 7.103], [5.267, 7.808, 0.335], [8.012, 5.933, 1.225], [4.477, 1.702, 9.288], [10.926, 10.043, 6.403], [4.744, 0.057, 4.278], [5.51, 9.949, 9.05], [3.311, 3.319, 3.536], [6.429, 0.72, 0.543], [1.844, 8.407, 3.984], [9.996, 2.504, 0.726]], "Ta": [[11.473, 5.51, 2.915], [1.605, 1.742, 6.027], [1.296, 5.62, 11.21], [9.319, 7.605, 4.511], [8.639, 1.147, 9.107], [4.677, 4.518, 10.945], [5.634, 6.046, 3.87], [0.06, 11.17, 10.561], [3.4, 10.91, 0.72], [10.997, 2.749, 4.19], [0.109, 8.041, 9.425], [7.306, 2.704, 3.343], [0.388, 0.098, 2.628], [8.485, 7.329, 7.686], [1.066, 2.984, 9.381], [8.692, 9.323, 10.668], [9.875, 4.702, 9.811], [8.098, 10.844, 3.988], [6.302, 8.509, 5.703], [8.926, 1.32, 6.128]]}}, "run_times": ["melt and quench on the learned potential PET-MAD-S 1.6 (with VASP's single points, to correct its pressure), 6 runs (101 to 103 atoms): 6,853 to 7,705 s each on 4 vCPUs (AMD EPYC).", "r²SCAN+rVV10 relaxation in VASP, 6 runs (101 to 103 atoms): 1,138 to 5,134 s each on 16 vCPUs (AMD EPYC, Intel Xeon).", "r²SCAN response to a field in VASP, 4 runs (101 to 103 atoms): 2,948 to 3,946 s each on 16 vCPUs (AMD EPYC, Intel Xeon).", "r²SCAN response to a field in VASP (again, by damped steps, as the Born charges had missed their sum rule), 3 runs (101 atoms): 3,729 to 4,961 s each on 16 vCPUs (AMD EPYC, Intel Xeon).", "r²SCAN+rVV10 force constants in VASP, 4 runs (101 to 103 atoms): 729 to 1,498 s each on 16 vCPUs (AMD EPYC, Intel Xeon).", "r²SCAN+rVV10 elastic constants in VASP, 6 runs (101 to 103 atoms): 1,105 to 1,823 s each on 16 vCPUs (AMD EPYC, Intel Xeon).", "HSE06 levels in VASP, 4 runs (101 to 103 atoms): 349 to 521 s each on 16 vCPUs (AMD EPYC, Intel Xeon).", "r²SCAN optical spectrum in VASP, 4 runs (101 to 103 atoms): 983 to 1,113 s each on 16 vCPUs (AMD EPYC, Intel Xeon)."]}